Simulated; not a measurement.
{"formula": "CsF", "space_group": "Fm-3m", "property": "the gap and the moments in HISS, a hybrid with two range separations", "method": {"name": "a middle-range hybrid, starting from the crystal as relaxed in r²SCAN", "program": "dft", "run_in": "HISS", "in_general": "HISS has exact exchange only at middle range (Lucero et al., 2012). Spin–orbit coupling and zero-point motion are left out. Allowing for those, in our tests it usually beat HSE06 in main-group semiconductors above 1.5 eV (tetrahedral ones mostly within 0.3), copper and silver halides, and wide-gap ionic crystals, though there it stays too narrow. Narrower gaps were too wide, and transition-metal oxides' by up to 3 eV. The DFT code gives the levels and the moments, and our own scripts find the band edges among them.", "caveats": ["The authors of HISS fitted its three parameters partly to the band gaps of a small set of solids, and this crystal may have been among them."]}, "notes": ["The DFT code calculated the crystal as relaxed in r²SCAN, with no atom moved, in HISS, which has exact exchange only at middle range, on PBE: at most 36%, where two electrons are 0.8 Å apart, and none where they meet or are far apart."], "structure": {"cell": {"a": 6.012}, "sites": [["Cs", "4a", 0, 0, 0], ["F", "4b", 0.5, 0.5, 0.5]], "relaxed_in": "r²SCAN", "starting_structure": "a measured one from the Crystallography Open Database"}, "values": {"band_gap_by_HISS_in_eV": 8.19, "excess_of_the_least_direct_gap_over_the_band_gap_by_HISS_in_eV": 0.18}, "notes_on_the_results": {"notes": ["Band gap (HISS): 8.19 eV, indirect, from X to Γ. The least direct gap is 8.37 eV, at X. r²SCAN's own gap is 6.14 eV, and its least direct gap is 6.23 eV."]}, "run_times": {"this_calculation": ["HISS single point with band energies (2 atoms, 5×5×5 k-mesh, bands at 2 k-points): 8 s on 16 vCPUs (Intel Xeon)."]}}